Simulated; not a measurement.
{"formula": "CeCo4B", "space_group": "P6/mmm", "property": "magnetic ground state among collinear orders", "method": {"name": "r²SCAN", "program": "dft", "known_error": "On compounds of Ce, Yb and the actinides in our tests, it told rightly whether a magnet has a net moment or is an antiferromagnet in 29 of 41, and gave moments to 30 of 43 that have no magnetic order."}, "notes": ["The moments are spins alone, and a site's is that within a sphere whose radius is about 0.4 of its atom's shortest bond.", "A label such as Ce1 counts that element's sites, in the structure's order.", "Moments that are too large can reverse the polarisation's sign, as they do in iron.", "r²SCAN leaves the 4f electron of trivalent Ce at the Fermi level, which can make an insulator a metal. A partly filled 4f shell has several states in r²SCAN, and a calculation can end in one that is up to 0.1 eV per atom above the lowest. r²SCAN puts the magnetic metals Cr, Fe and Co too low in energy beside many of their compounds, so one that has been made can seem unstable, most of all where that element is among its competing phases.", "In our tests r²SCAN made most magnetic metals' net moments too large, a few by over half. A weak moment can be several times too large, and even a large one may not be real.", "The moment on Ce is the spin alone, without the orbital moment, which opposes the spin and is usually larger."], "caution": "Some of these results are doubtful; see the notes after them.", "values": {"magnetic_order": "ferrimagnetic", "kind_of_order_is_decided_in_this_method": true, "net_moment_μB_per_formula_unit": 3.24, "magnetisation_T": 0.51, "site_moments_μB": {"Ce1": -0.91, "Ce2": -0.76, "Co1": 1.9, "Co2": 0.98, "B": -0.07}, "list_of_orders": [{"order": "the ground state's order (spins opposed in none of the Co1–Co2 pairs at 2.43 Å, none of the Co2–Co2 pairs at 2.84 Å and all of the Ce2–Co2 pairs at 2.89 Å)", "energy_meV_per_magnetic_atom": -3.7}, {"order": "spins opposed in none of the Co1–Co2 pairs at 2.43 Å and all of the Co2–Co2 pairs at 2.84 Å (0.9 μB on only half of the Ce)", "energy_meV_per_magnetic_atom": 12.4}, {"order": "spins opposed in half of the Co1–Co2 pairs at 2.43 Å, none of the Co2–Co2 pairs at 2.84 Å and 2/3 of the Ce2–Co2 pairs at 2.89 Å (0.3 μB on Ce)", "energy_meV_per_magnetic_atom": 63}]}, "measured": ["Measured: saturation moment per atom 0.183 μB (CeCo4B type, 4.2 K).", "Measured: saturation moment per atom 0.298 μB (CeCo4B type).", "Measured: saturation moment per atom 0.183 μB (CeCo4B type)."], "structure": {"cell": {"a": 5.045, "c": 6.731}, "sites": [["Ce", "1a", 0, 0, 0], ["Ce", "1b", 0, 0, 0.5], ["Co", "2c", "1/3", "2/3", 0], ["Co", "6i", 0.5, 0, 0.2895], ["B", "2d", "1/3", "2/3", 0.5]], "relaxed_in": "r²SCAN", "starting_structure": "a measured one from the Crystallography Open Database"}, "ground_state": {"method": "r²SCAN", "program": "dft", "energy_above_hull_meV_per_atom": 40}, "notes_on_the_results": {"notes": ["By their coarse meshes of k-points, the list's energies can be several meV off.", "The polarisation is averaged over about 0.1 eV, and is negative since it favours the minority spin.", "Spins are parallel out to 2.83 Å, and opposed in all of the Ce2–Co2 pairs at 2.89 Å and in all of the Ce1–Co1 pairs at 2.91 Å.", "This is the lowest state found from 80 collinear starts. The list's distances and energies, per Ce or Co atom, are from rougher runs with fewer k-points, on the structure relaxed from parallel spins. The differences below zero are too small for those runs to tell, and weren't followed up. Some spins of a parallel start turned over by themselves, so there is no relaxed parallel state to compare with. The list leaves out further states, from +64 up."]}}